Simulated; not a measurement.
{"formula": "Rh2AuIn4", "space_group": "R-3m", "property": "relaxed structure and formation energy", "method": {"name": "r²SCAN", "program": "dft", "known_error": "On alloys and other crystals with few anions or none in our tests, it missed measured formation enthalpies by 0.05 eV per atom and volumes by 1.5% on average. Its competing phases and elements may have used any of our builds. Put on one zero, their energies agreed within 0.13 meV per atom in nine of ten, but about one magnetic run in fifty ended in another state."}, "notes": ["A learned potential took the relaxation's first steps, and DFT finished it. No distortion of lower symmetry was looked for, except any that an order of spins or orbitals brings, so the crystal may be unstable against one.", "The values with spin–orbit coupling rest on a further run, with no atom moved. All the others leave it out.", "The hull is built from a list of measured and predicted phases of these elements, in the same method. Most of those were relaxed by a learned potential and then loosely by DFT, which in a few left the potential's cell as it was.", "In our tests the cohesive energies of 22 transition metals missed by 0.4 eV per atom on average, and a compound carries its elements' errors in proportion.", "The states at the Fermi level are averaged over about 0.1 eV.", "A label such as In1 counts that element's sites, in the structure's order.", "The formation energy is relative to fcc Rh, fcc Au and tetragonal In.", "Our list of phases has no other structure of this formula, so none was compared."], "structure": {"cell": {"a": 4.194, "c": 28.955}, "sites": [["Rh", "6c", 0, 0, 0.0967], ["Au", "3a", 0, 0, 0], ["In", "6c", 0, 0, 0.196], ["In", "6c", 0, 0, 0.3877]], "relaxed_in": "r²SCAN", "before_relaxation": {"source": "a calculated one from the Alexandria database", "space_group": "R-3m", "cell": {"a": 4.253, "c": 29.086}, "sites": [["Rh", "6c", 0, 0, 0.0972], ["Au", "3a", 0, 0, 0], ["In", "6c", 0, 0, 0.1963], ["In", "6c", 0, 0, 0.3882]]}}, "values": {"formation_energy_eV_per_atom": -0.325, "energy_above_hull_meV_per_atom": 110, "cohesive_energy_eV_per_atom": 3.74, "band_gap_eV": 0.0, "states_at_fermi_level_per_eV_per_atom": 0.41, "unenhanced_sommerfeld_coefficient_mJ_per_K2_per_mol_of_atoms": 0.96, "density_g_per_cm3": 9.74, "volume_Å3_per_atom": 21.0, "magnetic_order": "none", "formation_energy_with_spin_orbit_eV_per_atom": -0.328, "band_gap_with_spin_orbit_eV": 0.0, "states_at_fermi_level_with_spin_orbit_per_eV_per_atom": 0.41, "dimensions_of_bonding": 3, "is_polar": false, "nearest_neighbours_Å": {"Rh–In": 2.69, "Rh–Au": 2.8}, "neighbours": {"Rh": "7 In (3 at 2.69, 3 at 2.71 and 1 at 2.87 Å) and 1 Au at 2.80 Å", "Au": "2 Rh at 2.80 Å and 6 In at 2.89 Å", "In1": "4 Rh (3 at 2.69 and 1 at 2.87 Å) and 6 In (3 at 2.96 and 3 at 3.41 Å)", "In2": "3 Rh at 2.71 Å, 3 Au at 2.89 Å and 3 In at 3.41 Å"}, "lowest_mixture_of_other_formulas": [{"formula": "Rh5In6", "space_group": "P-3m1", "share_of_atoms": 0.629, "formation_energy_eV_per_atom": -0.512, "structure_is_from": "our own calculations"}, {"formula": "AuIn2", "space_group": "Fm-3m", "share_of_atoms": 0.257, "formation_energy_eV_per_atom": -0.312, "structure_is_from": "the Materials Project"}, {"formula": "AuIn", "space_group": "Cmcm", "share_of_atoms": 0.114, "formation_energy_eV_per_atom": -0.28, "structure_is_from": "our own calculations"}], "energy_above_that_mixture_meV_per_atom": 110}, "notes_on_the_results": {"notes": ["No lower state came from starting with parallel or opposed spins."]}, "run_times": {"relaxation_and_ground_state": ["The learned potential PET-MAD, first guess at the structure, which DFT may not use (7 atoms): 16 s on 4 vCPUs (AMD EPYC).", "r²SCAN single point, 8 runs (7 atoms): from 11 s (338 k-points, light settings) to 21 s (338 k-points, spin-polarised, light settings) on 4 vCPUs (Intel Xeon), summing to 2.1 min.", "r²SCAN single point, 4 runs (14 atoms, spin-polarised, light settings): from 7 s (169 k-points) to 31 s (196 k-points) on 16 vCPUs, summing to 64 s.", "r²SCAN relaxation (7 atoms, 338 k-points, 6 steps): 31 s on 4 vCPUs (Intel Xeon).", "r²SCAN single point with band energies (7 atoms, 392 k-points, bands at 180 k-points): 12 s on 16 vCPUs (AMD EPYC).", "r²SCAN single point with density of states (7 atoms, 121 k-points, 968-point k-mesh for the density of states): 17 s on 4 vCPUs (Intel Xeon).", "r²SCAN+SOC single point with density of states (7 atoms, 121 k-points, 968-point k-mesh for the density of states): 22 s on 16 vCPUs (Intel Xeon).", "Together these used 39 vCPU-minutes."]}}